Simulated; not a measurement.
{"material": "amorphous SiO₂/largely crystalline HfO₂ with an oxide layer of 75% Sc and 25% Mg", "family": "dipole layers between amorphous silica and largely crystalline hafnia", "design": {"dopant": "Mg", "codopant": "Sc", "share": 75}, "added_cations_1e14_per_cm2": {"Mg": 1.81, "Sc": 5.44}, "method": "Learned potentials made this structure. NEP89 quenched the two films, and PET-MAD relaxed them, and then, with every mass set to 25 u, melted the middle of the stack at 5000 K, held it at 3200 K for 4.5 ps, cooled it to 1400 K in 9 ps and then to 100 K, and relaxed it. r²SCAN at 500 eV (PAW, Γ point, dipole correction) then relaxed it for up to 12 steps, towards 0.12 eV/Å. Atoms tagged 0 stayed where the potentials put them, and those tagged 2 moved as one body. The undoped stacks' and crystalline oxides' values were calculated beforehand in the DFT code, with the same PAW files. A threshold shift is the vacuum step of a blank, which is the same stack with a layer of HfO₂, less this stack's.", "check_against_measurements": "This method missed its check: for six elements, differences between mean shifts were 0.32 V off, where 0.25 was allowed and predicting no change gives 0.44. That supports a large change's direction, and not its size. The other quantities are unchecked. Measured with Sc alone, in other stacks: −0.05 V for a whole film of its oxide, with fixed charge taken out (Adachi et al., ECS Transactions 11(4), 157, 2007).", "limits": "There is no silicon channel, gate metal or fixed charge, and the layer was put at the interface by hand. The potentials have no explicit long-range electrostatics. PET-MAD's energies favour large dipoles more than r²SCAN's do, so it probably exaggerates differences between layers. The slab's free faces can set its gap. The melt's height is fixed by an assumed volume for each oxide, which the added thickness mostly repeats.", "note": "This is one small glass. Its step scatters from glass to glass by 0.6 to 1.2 V, depending on the layer, so only the mean of many is a prediction. A state's shares are as the DFT code divides it among the atoms, and another division would give other shares.", "zero_of_the_shifts": "The blank only adds HfO₂ to HfO₂, which should shift nothing, yet its vacuum step lies 0.26 ± 0.05 V from that of the stack with no layer, for an unknown cause. So the zero of these shifts is unsure by about that much, and those from the blank were mostly more negative than the measured ones. This layer's mean shift is negative from the blank and positive from the stack with no layer, so the calculation doesn't show which way it moves a threshold.", "threshold_shift_of_all_cells_V": {"mean": -0.183, "standard_error": 0.07, "cells": 128, "mean_from_the_stack_with_no_layer": 0.082}, "r2SCAN": {"vacuum_step_hafnia_less_silica_eV": -1.525, "slab_gap_eV": 4.17, "highest_filled_state_shares": {"Si": 0.0, "O": 0.94, "Hf": 0.04, "Mg": 0.0, "Sc": 0.01}, "lowest_empty_state_shares": {"Si": 0.02, "O": 0.18, "Hf": 0.0, "Mg": 0.0, "Sc": 0.79}, "threshold_shift_V": -0.779, "largest_force_left_eV_per_angstrom": 0.097, "dopants": {"Mg": {"effective_coordination_number": 4.31, "oxygen_bond_angstrom": 2.035, "share_of_its_oxygens_on_Si": 0.57, "share_of_its_oxygens_on_Hf": 0.43}, "Sc": {"effective_coordination_number": 4.96, "oxygen_bond_angstrom": 2.091, "share_of_its_oxygens_on_Si": 0.45, "share_of_its_oxygens_on_Hf": 0.55}}, "Si_O_Si_bridges": 42, "oxygens_on_one_Si": 12, "O_O_bonds": 0}, "structure_from_the_learned_potentials": {"cell_angstrom": [10.5, 10.5, 29.0], "elements": "Si O Si Si Si O O Si O O Si O O O O O Si O Si O O O O Si O Si Si O O O O Si O O O Si Si Si O O O Si Si Si Si O Si O O O O O O Si O O Si O O O O O O O O O Si O O Si O O Hf Hf O O O O Hf O Hf O O O O O O O Hf O O O O Hf Hf O O O Hf Hf O O Hf Hf O O O Hf O O O O O O O Hf Hf O Hf O O O O O O O O Hf O Hf O Hf Hf O O Hf O Hf O Hf O Hf Hf O O O Mg Sc Sc O O O O O Sc Sc O O Sc O Mg Sc O", "tags": "0001010000011000011101010110001101000011101101101010110000110100111010112122212111221112112122221221222122112211222122111122111212112112212211111111111111111111111", "positions_angstrom": [[4.517, 4.554, 6.378], [3.075, 4.313, 7.071], [4.161, 9.939, 6.395], [7.733, 9.68, 12.812], [8.043, 7.101, 6.46], [4.146, 0.651, 10.44], [4.951, 3.144, 5.721], [3.866, 0.668, 8.876], [1.1, 3.578, 8.738], [8.564, 9.489, 8.826], [5.426, 1.963, 6.738], [7.974, 7.894, 12.944], [10.053, 0.353, 10.829], [9.339, 2.092, 8.466], [1.422, 2.11, 6.63], [8.844, 5.83, 5.864], [1.598, 0.598, 7.211], [9.046, 10.246, 13.492], [3.222, 0.958, 11.736], [7.623, 9.866, 11.228], [9.036, 8.365, 6.522], [3.885, 4.665, 11.37], [6.899, 2.22, 7.304], [6.793, 6.74, 13.543], [2.257, 0.732, 8.69], [4.751, 6.04, 11.211], [9.04, 9.749, 10.363], [7.51, 6.721, 7.958], [4.508, 1.939, 8.092], [8.569, 0.456, 6.569], [0.283, 7.764, 13.151], [0.707, 7.398, 14.789], [5.689, 4.797, 7.485], [3.719, 7.267, 11.466], [2.621, 10.382, 6.176], [6.006, 6.187, 8.257], [9.541, 4.578, 6.579], [8.461, 1.982, 7.085], [2.353, 7.356, 14.436], [5.579, 6.078, 9.813], [9.325, 5.839, 11.966], [9.264, 9.726, 7.359], [2.615, 3.983, 12.164], [4.017, 7.567, 15.033], [1.624, 3.633, 7.185], [9.623, 8.252, 10.87], [9.491, 7.391, 12.19], [5.227, 0.574, 5.923], [6.382, 9.962, 13.579], [0.638, 4.596, 6.32], [1.195, 4.704, 11.766], [5.017, 7.252, 7.536], [2.137, 10.262, 12.01], [4.842, 10.342, 13.943], [9.304, 4.631, 8.213], [4.519, 5.859, 5.387], [5.155, 7.275, 5.91], [0.322, 10.137, 7.404], [7.655, 5.816, 14.517], [5.726, 7.381, 14.59], [6.736, 7.377, 5.526], [9.682, 3.703, 13.399], [4.384, 8.617, 5.488], [4.37, 9.854, 8.034], [0.845, 0.889, 14.512], [9.673, 3.563, 10.67], [10.109, 4.382, 12.01], [8.979, 3.137, 6.063], [0.201, 8.581, 15.712], [10.008, 3.449, 9.098], [2.745, 4.136, 13.733], [2.479, 2.397, 11.7], [3.767, 2.899, 22.093], [2.0, 6.495, 19.43], [9.01, 1.488, 21.608], [3.769, 1.526, 23.567], [2.02, 4.017, 21.791], [8.993, 2.6, 18.099], [0.268, 2.902, 22.088], [7.499, 0.065, 19.349], [5.572, 1.103, 19.556], [5.466, 4.842, 17.895], [5.515, 1.488, 21.607], [3.765, 6.786, 23.538], [0.369, 3.41, 16.175], [0.269, 7.85, 19.941], [3.856, 2.571, 19.881], [2.022, 9.273, 21.779], [5.561, 6.392, 19.444], [3.949, 7.865, 19.749], [7.267, 4.347, 23.612], [0.281, 5.368, 19.696], [3.764, 4.344, 23.613], [0.27, 8.156, 22.059], [5.515, 5.495, 23.177], [9.016, 4.014, 21.796], [2.268, 0.054, 17.646], [3.773, 9.582, 23.597], [9.02, 0.232, 23.185], [1.387, 1.568, 16.243], [5.515, 4.014, 21.801], [0.269, 4.347, 23.606], [7.27, 8.153, 22.063], [3.67, 3.762, 18.206], [0.266, 6.786, 23.531], [5.513, 6.742, 21.585], [3.736, 5.342, 19.622], [9.082, 6.602, 19.434], [5.524, 9.271, 21.782], [2.019, 6.746, 21.581], [0.287, 0.036, 19.585], [4.789, 0.541, 15.358], [7.264, 1.528, 23.569], [0.272, 9.584, 23.597], [0.269, 1.528, 23.558], [9.138, 1.242, 19.552], [3.771, 8.154, 22.061], [7.264, 6.787, 23.54], [7.358, 3.828, 18.279], [1.997, 5.057, 17.786], [9.07, 5.162, 17.825], [7.338, 3.958, 16.2], [9.011, 6.743, 21.582], [7.274, 9.583, 23.603], [7.221, 2.555, 19.996], [7.317, 5.336, 19.673], [3.766, 0.048, 19.754], [2.019, 5.495, 23.17], [5.499, 10.156, 17.934], [7.265, 2.9, 22.094], [0.196, 2.644, 20.023], [7.282, 8.952, 18.021], [9.017, 5.494, 23.172], [1.979, 7.902, 18.002], [7.213, 7.885, 19.906], [5.522, 0.232, 23.186], [2.023, 1.49, 21.606], [0.202, 3.898, 18.298], [9.02, 9.272, 21.78], [2.023, 0.232, 23.183], [3.199, 3.139, 16.293], [2.03, 1.103, 19.576], [3.644, 9.151, 18.117], [4.034, 8.504, 16.306], [6.184, 7.26, 17.601], [10.349, 0.519, 17.033], [0.259, 0.595, 12.633], [0.387, 9.163, 17.964], [6.243, 0.964, 16.484], [9.092, 8.098, 17.991], [1.836, 2.532, 18.228], [3.987, 8.936, 13.796], [5.699, 2.299, 17.919], [4.314, 0.941, 12.91], [6.08, 5.725, 16.127], [2.285, 4.714, 15.521], [7.722, 10.131, 16.385], [4.067, 5.968, 15.589], [9.212, 4.447, 15.233], [5.99, 6.114, 12.311], [9.597, 10.24, 15.395], [2.505, 8.344, 12.497], [0.294, 5.89, 15.14]]}, "structure_after_r2SCAN": {"cell_angstrom": [10.5, 10.5, 29.0], "elements": "Si O Si Si Si O O Si O O Si O O O O O Si O Si O O O O Si O Si Si O O O O Si O O O Si Si Si O O O Si Si Si Si O Si O O O O O O Si O O Si O O O O O O O O O Si O O Si O O Hf Hf O O O O Hf O Hf O O O O O O O Hf O O O O Hf Hf O O O Hf Hf O O Hf Hf O O O Hf O O O O O O O Hf Hf O Hf O O O O O O O O Hf O Hf O Hf Hf O O Hf O Hf O Hf O Hf Hf O O O Mg Sc Sc O O O O O Sc Sc O O Sc O Mg Sc O", "tags": "0001010000011000011101010110001101000011101101101010110000110100111010112122212111221112112122221221222122112211222122111122111212112112212211111111111111111111111", "positions_angstrom": [[4.517, 4.554, 6.378], [3.075, 4.313, 7.071], [4.161, 9.939, 6.395], [7.921, 9.606, 12.878], [8.043, 7.101, 6.46], [4.238, 0.6, 10.414], [4.951, 3.144, 5.721], [3.866, 0.668, 8.876], [1.1, 3.578, 8.738], [8.564, 9.489, 8.826], [5.426, 1.963, 6.738], [8.174, 7.812, 12.945], [10.129, 0.327, 10.805], [9.339, 2.092, 8.466], [1.422, 2.11, 6.63], [8.844, 5.83, 5.864], [1.598, 0.598, 7.211], [9.274, 10.13, 13.508], [3.354, 0.865, 11.738], [7.739, 9.793, 11.299], [9.036, 8.365, 6.522], [4.07, 4.517, 11.357], [6.899, 2.22, 7.304], [7.053, 6.577, 13.481], [2.257, 0.732, 8.69], [4.925, 5.898, 11.23], [9.116, 9.714, 10.361], [7.51, 6.721, 7.958], [4.508, 1.939, 8.092], [8.569, 0.456, 6.569], [0.509, 7.636, 13.139], [1.023, 7.223, 14.741], [5.689, 4.797, 7.485], [3.896, 7.112, 11.501], [2.621, 10.382, 6.176], [6.006, 6.187, 8.257], [9.541, 4.578, 6.579], [8.461, 1.982, 7.085], [2.65, 7.211, 14.351], [5.667, 6.028, 9.808], [9.523, 5.797, 11.941], [9.264, 9.726, 7.359], [2.765, 3.874, 12.12], [4.32, 7.378, 14.948], [1.624, 3.633, 7.185], [9.771, 8.233, 10.863], [9.693, 7.347, 12.173], [5.227, 0.574, 5.923], [6.618, 9.993, 13.715], [0.638, 4.596, 6.32], [1.37, 4.624, 11.693], [5.017, 7.252, 7.536], [2.284, 10.156, 11.979], [5.001, 10.246, 13.937], [9.304, 4.631, 8.213], [4.519, 5.859, 5.387], [5.155, 7.275, 5.91], [0.322, 10.137, 7.404], [7.927, 5.668, 14.455], [5.993, 7.244, 14.501], [6.736, 7.377, 5.526], [9.936, 3.627, 13.375], [4.384, 8.617, 5.488], [4.37, 9.854, 8.034], [1.142, 0.672, 14.468], [9.73, 3.542, 10.674], [10.288, 4.329, 11.984], [8.979, 3.137, 6.063], [0.573, 8.409, 15.686], [10.008, 3.449, 9.098], [2.908, 3.997, 13.683], [2.591, 2.288, 11.683], [4.253, 2.539, 22.006], [2.446, 6.173, 19.364], [9.496, 1.128, 21.521], [4.255, 1.166, 23.48], [2.506, 3.657, 21.704], [9.447, 2.329, 18.026], [0.754, 2.542, 22.001], [7.966, -0.268, 19.276], [6.044, 0.789, 19.457], [5.879, 4.533, 17.807], [6.002, 1.128, 21.52], [4.251, 6.426, 23.451], [0.814, 3.163, 16.11], [0.734, 7.508, 19.851], [4.361, 2.243, 19.765], [2.508, 8.913, 21.692], [6.005, 6.056, 19.37], [4.412, 7.53, 19.679], [7.754, 3.987, 23.524], [0.731, 5.027, 19.653], [4.25, 3.984, 23.526], [0.757, 7.796, 21.972], [6.002, 5.135, 23.09], [9.502, 3.654, 21.709], [2.678, -0.263, 17.585], [4.26, 9.222, 23.51], [9.507, -0.128, 23.098], [1.822, 1.296, 16.17], [6.002, 3.654, 21.714], [0.756, 3.987, 23.519], [7.756, 7.793, 21.976], [4.095, 3.469, 18.125], [0.753, 6.426, 23.444], [5.999, 6.382, 21.498], [4.183, 5.009, 19.568], [9.544, 6.275, 19.347], [6.011, 8.911, 21.695], [2.506, 6.386, 21.494], [0.745, -0.304, 19.536], [4.878, 0.388, 15.379], [7.751, 1.168, 23.482], [0.758, 9.224, 23.51], [0.756, 1.168, 23.471], [9.607, 0.919, 19.442], [4.258, 7.794, 21.974], [7.751, 6.427, 23.453], [7.797, 3.512, 18.166], [2.43, 4.774, 17.739], [9.558, 4.88, 17.715], [7.756, 3.784, 16.119], [9.498, 6.383, 21.495], [7.76, 9.223, 23.515], [7.678, 2.224, 19.899], [7.772, 5.002, 19.557], [4.219, -0.27, 19.673], [2.505, 5.135, 23.083], [5.936, 9.82, 17.862], [7.751, 2.54, 22.007], [0.677, 2.292, 19.93], [7.73, 8.633, 17.966], [9.503, 5.134, 23.085], [2.425, 7.592, 17.938], [7.678, 7.537, 19.818], [6.009, -0.128, 23.099], [2.51, 1.13, 21.519], [0.65, 3.589, 18.236], [9.506, 8.912, 21.693], [2.509, -0.128, 23.096], [3.63, 2.927, 16.201], [2.475, 0.78, 19.486], [4.068, 8.838, 18.07], [4.38, 8.32, 16.209], [6.563, 6.975, 17.52], [10.765, 0.293, 17.036], [0.436, 0.488, 12.587], [0.833, 8.862, 17.891], [6.549, 0.55, 16.342], [9.539, 7.787, 17.922], [2.302, 2.231, 18.142], [4.25, 8.809, 13.706], [6.241, 1.942, 17.772], [4.475, 0.833, 12.889], [6.4, 5.493, 16.05], [2.615, 4.485, 15.518], [8.129, 9.821, 16.327], [4.374, 5.78, 15.504], [9.577, 4.292, 15.257], [6.222, 5.945, 12.266], [9.962, 10.065, 15.386], [2.714, 8.246, 12.471], [0.633, 5.728, 15.132]]}, "run_times": ["melt and quench of 2 cells with the learned potential PET-MAD, 64 runs (163 atoms): 2,967 to 6,470 s each on 4 vCPUs (AMD EPYC, Intel Xeon).", "r²SCAN relaxation, 128 runs (163 atoms): 99 to 826 s each on 16 vCPUs (AMD EPYC, Intel Xeon).", "HSE06 single point, 4 runs (163 atoms): 669 to 952 s each on 16 vCPUs (Intel Xeon)."]}